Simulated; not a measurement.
{"formula": "Na2CaZrO4", "space_group": "P2/m", "property": "relaxed structure and formation energy", "method": {"name": "r²SCAN", "program": "dft", "known_error": "On oxides and halides in our tests, it missed measured formation enthalpies by 0.07 eV per atom and volumes by 1% on average. Its competing phases and elements may have used any of our builds. Put on one zero, their energies agreed within 0.13 meV per atom in nine of ten, but about one magnetic run in fifty ended in another state."}, "notes": ["A learned potential took the relaxation's first steps, and DFT finished it. No distortion of lower symmetry was looked for, except any that an order of spins or orbitals brings, so the crystal may be unstable against one.", "The hull is built from a list of measured and predicted phases of these elements, in the same method. Most of those were relaxed by a learned potential and then loosely by DFT, which in a few left the potential's cell as it was.", "In our tests the cohesive energies of 22 transition metals missed by 0.4 eV per atom on average, and a compound carries its elements' errors in proportion.", "A label such as Na1 counts that element's sites, in the structure's order.", "The formation energy is relative to bcc Na, fcc Ca, ω-Zr (lower in r²SCAN than its usual form) and O₂ molecules.", "Our list of phases has no other structure of this formula, so none was compared.", "The gap in r²SCAN is typically 20 to 30% too narrow, by our tests."], "structure": {"cell": {"a": 5.784, "b": 3.283, "c": 5.773, "beta": 109.55}, "sites": [["Na", "1a", 0, 0, 0], ["Na", "1e", 0.5, 0.5, 0], ["Ca", "1f", 0, 0.5, 0.5], ["Zr", "1g", 0.5, 0, 0.5], ["O", "2m", 0.2693, 0, 0.7095], ["O", "2n", 0.2843, 0.5, 0.2898]], "relaxed_in": "r²SCAN", "before_relaxation": {"source": "a calculated one from the Alexandria database", "space_group": "P2/m", "cell": {"a": 5.846, "b": 3.314, "c": 5.869, "beta": 109.44}, "sites": [["Na", "1a", 0, 0, 0], ["Na", "1e", 0.5, 0.5, 0], ["Ca", "1f", 0, 0.5, 0.5], ["Zr", "1g", 0.5, 0, 0.5], ["O", "2m", 0.2679, 0, 0.7085], ["O", "2n", 0.2841, 0.5, 0.2904]]}}, "values": {"formation_energy_eV_per_atom": -2.878, "energy_above_hull_meV_per_atom": 33, "cohesive_energy_eV_per_atom": 5.54, "band_gap_eV": 4.03, "gap_is_direct": true, "least_direct_gap_eV": 4.03, "density_g_per_cm3": 3.88, "volume_Å3_per_atom": 12.91, "magnetic_order": "none", "dimensions_of_bonding": 3, "is_polar": false, "nearest_neighbours_Å": {"Zr–O": 2.08, "Ca–O": 2.31, "Na–O": 2.4}, "neighbours": {"Na1": "6 O (4 at 2.52 and 2 at 2.64 Å) [NaO₆ octahedron, angles 81 to 99°]", "Na2": "6 O (2 at 2.40 and 4 at 2.41 Å) [NaO₆ octahedron, angles 79 to 101°]", "Ca": "6 O (4 at 2.31 and 2 at 2.35 Å) [CaO₆ octahedron, angles 79 to 101°]", "Zr": "6 O (2 at 2.08 and 4 at 2.17 Å) [ZrO₆ octahedron, angles 82 to 98°]", "O1": "1 Zr at 2.08 Å, 2 Ca at 2.31 Å and 3 Na (2 at 2.41 and 1 at 2.64 Å)", "O2": "2 Zr at 2.17 Å, 1 Ca at 2.35 Å and 3 Na (1 at 2.40 and 2 at 2.52 Å)"}, "shortest_distances_of_other_pairs_Å": {"Na–Na": 3.28, "Ca–Ca": 3.28, "Zr–Zr": 3.28, "Na–Ca": 3.32, "Na–Zr": 3.32, "Ca–Zr": 3.33}, "lowest_mixture_of_other_formulas": [{"formula": "Na2ZrO3", "space_group": "C2/c", "share_of_atoms": 0.75, "formation_energy_eV_per_atom": -2.808, "structure_is_from": "the Materials Project"}, {"formula": "CaO", "space_group": "Fm-3m", "share_of_atoms": 0.25, "formation_energy_eV_per_atom": -3.219, "structure_is_from": "the Materials Project"}], "energy_above_that_mixture_meV_per_atom": 33}, "notes_on_the_results": {"notes": ["Through its 6 O, Na1 shares edges with 6 Na, 4 Ca and 2 Zr, and corners with 6 Zr. Through its 6 O, Na2 shares edges with 6 Na, 2 Ca and 4 Zr, and corners with 6 Ca. Through its 6 O, Ca shares edges with 6 Na, 2 Ca and 4 Zr, and corners with 6 Na. Through its 6 O, Zr shares edges with 6 Na, 4 Ca and 2 Zr, and corners with 6 Na.", "No moments survive from a start with parallel spins.", "The band gap is direct, at Γ."]}, "run_times": {"relaxation_and_ground_state": ["The learned potential PET-MAD, first guess at the structure, which DFT may not use (8 atoms): 15 s on 4 vCPUs (AMD EPYC).", "r²SCAN single point, 2 runs (8 atoms): 14 s (96 k-points, spin-polarised) and 17 s (384 k-points) on 4 vCPUs (Intel Xeon).", "r²SCAN relaxation (8 atoms, 96 k-points, 5 steps): 16 s on 4 vCPUs (Intel Xeon).", "r²SCAN single point with band energies, 2 runs (8 atoms, 96 k-points): 8 s (bands at 16 k-points) and 21 s (bands at 180 k-points) on 4 vCPUs (Intel Xeon).", "Together these used 6.1 vCPU-minutes."]}}